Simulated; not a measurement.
{"formula": "MgZn2F6", "space_group": "P-31m", "property": "lattice thermal conductivity", "of": {"temperature_K": 300}, "method": {"name": "the phonons' Boltzmann equation with three-phonon, four-phonon and isotope scattering, and wave-like tunnelling between branches, on forces from r²SCAN", "program": "The DFT code, phono3py 4.13 and FourPhonon 1.3, with our own scripts for the force constants", "known_error": "In our test of r²SCAN near 300 K on 44 crystals that are bonded in three dimensions, it lay typically 13% above single crystals' measured values and 50% above polycrystals', and one in ten was off by a factor of 2."}, "notes": ["The crystal is taken as perfectly ordered, and any mixing of its elements on one kind of site, as in a solid solution, would usually lower the conductivity, and greatly if their masses differ widely.", "The conductivity is a mean over directions, for the perfect lattice as it is at 0 K, whether or not that survives to this temperature.", "The force constants were fitted to the forces in 100 randomly displaced supercells, with Born charges found by perturbation theory with r²SCAN.", "The strongest bonds set the cubic forces' share, which says little of a loosely held atom.", "The carriers' medians are weighted by the heat that each mode carries, and that of the free path needn't be the product of the other two. These medians follow whichever modes still carry the heat, so more scattering can raise them.", "Branches are counted from the lowest at each wavevector.", "The phonons' mesh has 1,331 wavevectors, and a listed mode's share of the heat is that of all its equivalent wavevectors together. The modes nearest Γ also stand for the longer waves that the mesh misses, so their shares, and those of the lowest frequencies, depend on the mesh.", "Tunnelling between branches is in the conductivity, and is left out of the shares of the heat and of the medians.", "Wavevectors q are in the reciprocal axes of the conventional cell.", "The remaining notes are on the crystal's structure and ground state.", "The gap of a halide in r²SCAN is typically 25 to 35% too narrow, by our tests."], "values": {"conductivity_W_per_m_K": 6.1, "conductivity_by_axis_W_per_m_K": {"a": 6.1, "b": 6.1, "c": 6.0}, "isotopically_pure_conductivity_W_per_m_K": 6.2, "conductivity_in_100_nm_grains_W_per_m_K": 4.5, "conductivity_by_axis_within_one_100_nm_grain_W_per_m_K": {"a": 4.6, "b": 4.6, "c": 4.5}, "frequency_below_which_heat_is_carried_in_100_nm_grains_cm-1": {"50%": 90, "90%": 283}, "percent_of_heat_by_the_lowest_three_branches_in_100_nm_grains": 56, "lattice_thermal_diffusivity_mm2_per_s": 1.9, "isochoric_heat_capacity_MJ_per_m3_K": 3.18, "heat_carriers": {"median_free_path_nm": 21, "median_speed_km_per_s": 2.8, "median_lifetime_ps": 5.9, "percent_of_heat_capacity_that_carries_half_the_heat": 1.1}, "frequency_below_which_heat_is_carried_cm-1": {"50%": 72, "90%": 236}, "percent_of_heat_by_frequency_cm-1": {"0 to 50": 34, "50 to 100": 32, "100 to 150": 11, "150 to 200": 8, "200 to 250": 6, "250 to 300": 4, "300 to 350": 3, "over 350": 3}, "percent_of_heat_by_branch": {"1": 30, "2": 19, "3": 19, "4": 9, "5": 2, "6": 3, "7 to 27": 18}, "modes_that_carry_the_most_heat": [{"branch": 3, "at": "q = (1/11, 0, 0)", "equivalent_wavevectors": 6, "frequency_cm-1": 42, "speed_km_per_s": 6.0, "lifetime_ps": 26, "percent_of_heat": 5.6}, {"branch": 1, "at": "q = (1/11, 0, 1/11)", "equivalent_wavevectors": 12, "frequency_cm-1": 26, "speed_km_per_s": 2.7, "lifetime_ps": 71, "percent_of_heat": 5.3}, {"branch": 3, "at": "q = (1/11, 0, 1/11)", "equivalent_wavevectors": 12, "frequency_cm-1": 59, "speed_km_per_s": 5.8, "lifetime_ps": 11, "percent_of_heat": 3.9}, {"branch": 1, "at": "q = (1/11, 0, 0)", "equivalent_wavevectors": 6, "frequency_cm-1": 21, "speed_km_per_s": 3.1, "lifetime_ps": 60, "percent_of_heat": 3.4}, {"branch": 3, "at": "q = (0, 0, 1/11)", "equivalent_wavevectors": 2, "frequency_cm-1": 36, "speed_km_per_s": 5.1, "lifetime_ps": 49, "percent_of_heat": 2.8}, {"branch": 2, "at": "q = (1/11, 0, 1/11)", "equivalent_wavevectors": 12, "frequency_cm-1": 32, "speed_km_per_s": 3.3, "lifetime_ps": 21, "percent_of_heat": 2.5}, {"branch": 2, "at": "q = (1/11, 0, 0)", "equivalent_wavevectors": 6, "frequency_cm-1": 25, "speed_km_per_s": 3.6, "lifetime_ps": 32, "percent_of_heat": 2.4}, {"branch": 1, "at": "q = (1/11, 0, 2/11)", "equivalent_wavevectors": 12, "frequency_cm-1": 44, "speed_km_per_s": 3.2, "lifetime_ps": 18, "percent_of_heat": 1.5}], "heat_capacity_weighted_anharmonic_linewidth_percent_of_frequency": 2.7, "cubic_forces_at_classical_thermal_displacements_percent_of_harmonic": 20, "four_phonon_percent_of_heat_carrying_phonons_scattering": 7, "tunnelling_percent_of_conductivity": 8}, "structure": {"cell": {"a": 5.097, "c": 4.436}, "sites": [["Mg", "1a", 0, 0, 0], ["Zn", "2d", "1/3", "2/3", 0.5], ["F", "6k", 0.3277, 0, 0.2547]], "relaxed_in": "r²SCAN", "starting_structure": "a calculated one, made by putting other elements into a structure from the Materials Project or the Crystallography Open Database and relaxing it with the learned potential PET-OMat"}, "ground_state": {"method": "r²SCAN", "program": "dft", "energy_above_hull_meV_per_atom": 32, "magnetic_order": "none"}, "notes_on_the_results": {"notes": ["The conductivity would be 7% higher without four-phonon scattering, and unchanged in the relaxation-time approximation.", "Our own correction for the longest sound waves, which phono3py's mesh samples poorly, gives 11% of the conductivity.", "The grains' walls are taken to scatter every phonon. The conductivity in grains includes 0.49 W/(m K) of tunnelling, which was calculated again with the walls' scattering added to the modes' widths. The values by axis within one grain include tunnelling.", "Tunnelling isn't calculated again for the mean values without four-phonon scattering and with one isotope of each element, but is held at 0.48 W/(m K).", "By the fitted force constants, the lowest optical mode at Γ is 82 cm⁻¹, moving the atoms mostly along c, with 88% of its kinetic energy on Zn and 12% on F; and the lowest mode of the waves that double the cell, at L, is 76 cm⁻¹, with 68% of its kinetic energy on Zn and 23% on F. A mode can be low because its atoms are heavy, so these shares needn't show which atom is held most loosely.", "A separate calculation of its harmonic spectrum, by frozen waves, found no imaginary mode at its own wavevectors.", "The remaining notes are on the crystal's structure and ground state.", "Another structure of this formula, one from Alexandria in space group P4_2/mnm, lies 30 meV per atom below the crystal."]}, "run_times": {"this_property": ["Drawing of randomly displaced supercells: 2 s on 4 vCPUs (Intel Xeon).", "r²SCAN single point, 104 runs: from 5 s (27 atoms, 12 k-points) to 26 s (45 atoms, 12 k-points) on 4 vCPUs, summing to 19 min.", "r²SCAN DFPT permittivity and Born charges with their ground state (9 atoms, 96 k-points, further k-points of its own for the field's response): 16 s on 4 vCPUs (Intel Xeon).", "phono3py and FourPhonon, phonon Boltzmann transport with three-phonon scattering and randomly sampled four-phonon processes, after a fit of force constants to given forces (9 atoms, 1,331 three-phonon q-points): 3.4 min on 16 vCPUs (Intel Xeon).", "Together these used 2.2 vCPU-hours."]}}